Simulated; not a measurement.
{"formula": "Ba2PrSbO6", "space_group": "Fm-3m", "property": "Seebeck coefficient against doping and temperature", "of": {"carriers": "holes"}, "method": {"name": "Boltzmann equation at a constant relaxation time, on HSE06's bands without spin–orbit coupling, as our own script fitted them to its levels and r²SCAN's", "program": "Our DFT code and BoltzTraP2 26.3.1", "known_error": "In our only tests with gaps over 1 eV in r²SCAN, on three oxides and TiCoSb, whose gaps reach 2.2 eV, it fell short of all 14 measured coefficients, typically by a third. Those tests were with spin–orbit coupling."}, "notes": ["BoltzTraP2 interpolated the bands from 65 k-points that symmetry leaves distinct, and misses further points near the edges by about 1 meV.", "Each mass is that of one parabolic band with as many holes and the same conductivity or Seebeck coefficient.", "While one sign of carrier conducts, the coefficient depends on how the relaxation time changes with energy, and not on its length. The second set of values has scattering in proportion to the density of states, which in doped crystals missed measurements by more, nearly always falling short, and sometimes had the wrong sign.", "Doping only moves the Fermi level in the static crystal's bands, which is crude at 10²¹ per cm³. Phonon drag and polarons are left out, and whether the crystal can be so doped or so heated isn't calculated.", "The remaining notes are on the crystal's structure and ground state.", "A real form can lie above another if it is made at high pressure or temperature. DFT can also misrank two forms, as r²SCAN puts rutile above anatase, and hcp Co above bcc.", "Pr is calculated as trivalent, with its 4f electrons held in the core, so their moment and levels are left out. Its PAW file is pslibrary's, regenerated with an added f projector that was set by agreement with VASP.", "Pr's filled 4f level can really lie above the anions' bands, and narrow the gap greatly.", "The gap in r²SCAN is usually too narrow, unless a real 4f level lies inside it.", "The ground state's values with spin–orbit coupling are our DFT code's without it, plus the changes that VASP finds in r²SCAN, since our DFT code can't add it with our PAW files that hold 4f electrons in the core."], "caution": "Some of these results are doubtful; see the notes after them.", "structure": {"cell": {"a": 8.639}, "sites": [["Ba", "8c", 0.25, 0.25, 0.25], ["Pr", "4a", 0, 0, 0], ["Sb", "4b", 0.5, 0.5, 0.5], ["O", "24e", 0.2699, 0, 0]], "relaxed_in": "r²SCAN", "starting_structure": "a calculated one from the Materials Project"}, "values": {"net_doping_per_cm3": [1e+18, 1e+19, 1e+20, 1e+21], "seebeck_coefficient_microvolt_per_K": {"300 K": [757, 559, 361, 173], "600 K": [828, 630, 432, 235], "900 K": [863, 665, 467, 269]}, "seebeck_coefficient_with_scattering_by_density_of_states_microvolt_per_K": {"300 K": [708, 510, 316, 148], "600 K": [804, 606, 409, 217], "900 K": [844, 646, 447, 251]}, "conductivity_over_relaxation_time_1e18_per_ohm_m_s": {"300 K": [0.012, 0.12, 1.2, 11], "600 K": [0.011, 0.11, 1.1, 11], "900 K": [0.01, 0.1, 1.0, 10]}, "fermi_level_below_the_valence_band_top_eV": {"300 K": [-0.16, -0.1, -0.04, 0.03], "600 K": [-0.38, -0.26, -0.14, -0.01], "900 K": [-0.61, -0.43, -0.25, -0.07]}, "conductivity_mass_in_electron_masses": {"300 K": [2.4, 2.4, 2.4, 2.5], "600 K": [2.6, 2.6, 2.6, 2.6], "900 K": [2.7, 2.7, 2.8, 2.8]}, "seebeck_mass_in_electron_masses": {"300 K": [7.7, 7.7, 7.7, 7.6], "600 K": [6.7, 6.7, 6.7, 6.5], "900 K": [5.8, 5.9, 5.8, 5.7]}, "highest_power_factor_over_relaxation_time_1e10_W_per_m_K2_s": {"300 K": 34, "600 K": 60, "900 K": 73}, "doping_at_that_power_factor_per_cm3": {"300 K": 1e+21, "600 K": 1e+21, "900 K": 1e+21}, "seebeck_coefficient_at_that_power_factor_microvolt_per_K": {"300 K": 173, "600 K": 235, "900 K": 269}, "gap_of_these_bands_eV": 5.68}, "ground_state": {"method": "r²SCAN", "program": "our DFT code", "energy_above_hull_meV_per_atom": 8, "magnetic_order_without_4f_moments": "none"}, "notes_on_the_results": {"notes": ["The bands are r²SCAN's, corrected by a fit to HSE06's own levels at 52 k-points. Near the edges the fit misses a point that is left out of it by about 2 meV, on average.", "The bands have a gap of 5.68 eV, against a gap of 4.80 eV in r²SCAN. The 4f electrons of Pr are held in the core. That leaves out their moments, which would scatter the carriers, and their levels, which may lie in the gap and trap them.", "Within 0.3 eV of their top, the valence bands have maxima at Γ (one valley, shared by 3 bands).", "These bands leave out spin–orbit coupling, which our DFT code can't give with the PAW files that we made to hold 4f in the core. It would change the coefficient wherever it splits or moves a band's edge, and may well split the holes', which several bands share. In VASP's r²SCAN, the bands have a gap of 4.78 eV with it, and a gap of 4.79 eV without.", "The highest power factor is sought among the dopings of 10¹⁷ to 10²¹ per cm³ that give the coefficient the carriers' own sign, and leave the Fermi level within 0.5 eV of the gap. At 300, 600 and 900 K it is still rising at one of those limits.", "The remaining notes are on the crystal's structure and ground state.", "The crystal lies 8 meV per atom above another structure of this formula, one from the Materials Project in space group R-3."]}, "run_times": {"this_property": ["Our DFT code, r²SCAN single point with band energies, 4 runs (10 atoms, 4×4×4 k-mesh): from 9 s (bands at 10 k-points) to 27 s (bands at 63 k-points) on 4 vCPUs (Intel Xeon), summing to 56 s.", "Gaussian-process model of a hybrid's correction to the bands, 3 runs: 1 to 2 s each on 4 vCPUs (AMD EPYC), summing to 4 s.", "Our DFT code, HSE06 single point with band energies, 2 runs (10 atoms, 3×3×3 k-mesh, light settings): 88 s (bands at 20 k-points) and 91 s (bands at 28 k-points) on 16 vCPUs (Intel Xeon).", "BoltzTraP2, band interpolation and Boltzmann transport (10 atoms, 15 bands, 65 irreducible k-points): 6 s on 4 vCPUs (AMD EPYC).", "BoltzTraP2, band interpolation and search for valleys (10 atoms, 15 bands, 65 irreducible k-points): 3 s on 4 vCPUs (AMD EPYC).", "Together these used 52 vCPU-minutes."]}}